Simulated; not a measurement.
{"formula": "ZrAl8C7", "space_group": "R-3m", "property": "plasma frequency and Fermi velocity", "method": {"name": "r²SCAN", "program": "The DFT code and BoltzTraP2 26.3.1", "known_error": "In our tests on 28 metals, its plasma frequencies missed the measured ones by 13% in the median and were mostly too high, most of all in the magnets Fe and FeSn, at 1.7 and 2.6 times the measured."}, "notes": ["BoltzTraP2 interpolated the bands from 840 irreducible k-points. The sums over the Fermi surface are at 300 K, without spin–orbit coupling. The plasma frequency is Drude's, unscreened. All electrons are taken to have one mean free path λ, which isn't calculated. Correlations that make electrons heavier are left out."], "caution": "Some of these results are doubtful; see the notes after them.", "structure": {"cell": {"a": 3.343, "c": 57.824}, "sites": [["Zr", "3a", 0, 0, 0], ["Al", "6c", 0, 0, 0.1839], ["Al", "6c", 0, 0, 0.2544], ["Al", "6c", 0, 0, 0.3733], ["Al", "6c", 0, 0, 0.4438], ["C", "3b", 0, 0, 0.5], ["C", "6c", 0, 0, 0.217], ["C", "6c", 0, 0, 0.3095], ["C", "6c", 0, 0, 0.4066]], "relaxed_in": "r²SCAN", "starting_structure": "a calculated one from the Materials Cloud three-dimensional crystals database, as copied in the data set Massive Atomic Diversity"}, "values": {"plasma_frequency_eV": 0.57, "rms_fermi_velocity_1e5_m_per_s": 1.65, "resistivity_times_mean_free_path_1e-16_ohm_m2": 303, "lowest_plasma_frequency_eV": 0.2, "highest_plasma_frequency_eV": 0.68, "resistivity_times_mean_free_path_along_best_axis_1e-16_ohm_m2": 218, "resistivity_times_mean_free_path_along_worst_axis_1e-16_ohm_m2": null}, "ground_state": {"method": "r²SCAN", "program": "dft", "energy_above_hull_meV_per_atom": 11, "magnetic_order": "none"}, "notes_on_the_results": {"notes": ["The plasma frequency is 0.68 eV in the ab plane and 0.20 along c, with a root mean square of 0.57.", "The resistivity times λ is 218 × 10⁻¹⁶ Ω m² in the ab plane and 1300 along c, with a harmonic mean of 303. A product of over 999 isn't given as a value, since it is only rough, and the k-mesh's noise can make it far too low.", "A plasma frequency under 0.2 eV may be mostly the k-mesh's noise.", "In this method it has few carriers, whose number rests on a slight overlap of the bands, so these figures are only rough.", "The remaining notes are on the crystal's structure and ground state.", "The ground state's bands, in r²SCAN, touch or overlap only slightly, and that functional can close a real gap."]}, "run_times": {"this_property": ["r²SCAN single point with band energies, 7 runs (16 atoms, 289 k-points): from 5 s (bands at 48 k-points) to 33 s (bands at 840 k-points) on 16 vCPUs, summing to 1.8 min.", "BoltzTraP2, band interpolation and Boltzmann transport, 4 runs (16 atoms, 6 bands): from 3 s (48 irreducible k-points) to 7 s (840 irreducible k-points) on 4 vCPUs (AMD EPYC), summing to 17 s.", "Together these used 30 vCPU-minutes."]}}